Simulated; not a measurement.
{"fragment": "SiFI2", "formula": "SiFI2", "face": "hexagonal MoSi₂(10-11)", "about": "Part of a network of reactions for the thermal atomic layer deposition of MoSi2 on itself. The slab was cut from the crystal at rev-vdW-DF2's lattice (a = 4.612, c = 6.600 Å), and is 6.8 Å thick, with its lowest 45% of atoms held and Si outermost. In rev-vdW-DF2 it had the lowest surface energy, by only 0.7%, of 24 endings of 6 low-index faces that aren't polar, each in its smallest cell, at chemical potentials midway between those of the film's equilibria with its two neighbouring solids. In rev-vdW-DF2's tests of this slab with Cl, CO and an adatom, a finer k-mesh than the energies' moved an energy of adsorption by up to 0.02 eV (1.5%), a wider cell (where the site was the same) by 0.02 eV (1.3%), and more held layers by 0.03 eV (2.0%), where the percentages are of those energies' mean size. The solid MoSi2 of a cycle's reactions is the usual form, against which this one's static energy is +0.028 eV an atom in rev-vdW-DF2. The film is taken to be this form of the crystal, though it may grow in another, or be amorphous.", "method": "Plane-wave PAW DFT. rev-vdW-DF2 made the structures and vibrations, from starts that learned potentials proposed, and r²SCAN+rVV10, optB88-vdW and RPBE are single points on those structures. optB88-vdW is close kin to rev-vdW-DF2, so their agreement shows little, and RPBE has no dispersion, so it binds large fragments too weakly. A star marks what is adsorbed. Each fragment is alone in its cell on a clean face, where a film that grows is crowded and rough. Energies are electronic, with no zero-point energy unless they say so. The slab is Mo18Si42, with its lowest 27 atoms held, in a cell of 1.07 nm² by 22.5 Å, with a dipole correction. Its k-mesh is 2×2 shifted for structures and 3×3 for energies, which are extrapolated from a Gaussian smearing of 0.2 eV. Each energy had a search for lower electronic states. rev-vdW-DF2's also tested for a magnet, and the other methods have spin only where it found one. Free molecules and solids were relaxed in rev-vdW-DF2 too, in cells and meshes of their own, and each method has one cutoff for them and the slab. Atoms count as bonded within 1.22 times the sum of their covalent radii plus 0.1 Å, and hollows of different stacking aren't told apart. Wavenumbers are with the slab held still, so by the reduced mass the stretch of a bond to one of its atoms is too low, by up to about half where that atom is much the lighter.", "search": "The learned potential PET-MAD relaxed 112 starts, which were made by docking it at random sites. It then tried 64 changes to the lowest. Another learned potential relaxed 144 more starts. DFT relaxed 5 of the proposed structures.", "known_errors": ["Against 9 binding energies of H, O and small molecules on Ru, Rh and Ir, derived from measurements, the mean absolute error was 0.33 eV (29% of the mean size) in rev-vdW-DF2, 0.49 (43%) in r²SCAN+rVV10, 0.33 (29%) in optB88-vdW and 0.29 (25%) in RPBE. In rev-vdW-DF2, all of them were too strong. RPBE's error is mostly that of NH₃ and two alkanes, which it binds too weakly or not at all. In rev-vdW-DF2, 7 differences between them of over 0.2 eV (0.61 on average) were 25% off, and 100% had the right sign. So rev-vdW-DF2 missed our pass mark (0.2 eV and 25%, with differences under 50% off and 85% right in sign). Trends between faces are barely tested. No measured case had a halogen, a precursor or a large ligand, or was on Mo or a compound.", "A random 75 early fragments were searched again, about three times as hard and from another seed. In rev-vdW-DF2 that found a state over 0.1 eV lower (3% of a mean formation energy) in 6 of them, by at most 0.8 eV. The larger ones among them had had about 50 to 65 starts on PET-MAD, where later ones have 112."], "first_starts_that_became_something_else_on_PET-MAD": {"SiFI* + I*": 24, "SiF* + 2 I*": 4, "SiI2* + F*": 2, "SiI* + F* + I*": 2}, "formation_energy_eV": {"reaction": "HF(g) + SiH4(g) + 2 HI(g) → SiFI2* + 3.5 H2(g)", "rev-vdW-DF2": -3.75, "r²SCAN+rVV10": -3.88, "optB88-vdW": -3.81, "RPBE": -2.41, "range": "1.47 eV, 42% of their mean size (0.13 eV without RPBE)", "signs": "agree"}, "in_rev-vdW-DF2": {"bonded": "Si to 1 Mo and 1 Si; I to 1 Si", "bonds_to_the_slab_Å": {"Si2–Mo(s)": [2.46], "Si2–Si(s)": [2.9], "I3–Si(s)": [2.69]}, "own_bonds_Å": {"F1–Si2": 1.64, "Si2–I3": 2.95, "Si2–I4": 2.49}, "bader_charge_e": -0.39, "bader_charges_e": {"F1": -0.88, "Si2": 1.27, "I3": -0.33, "I4": -0.45}, "work_function_eV": {"clean": 5.07, "with_it": 5.24}, "d_band_centre_of_the_bonded_atoms_when_clean_eV": -0.1, "largest_move_of_a_slab_atom_Å": 0.25, "poses_and_their_eV_above_it_on_the_structures_mesh": [["Si to 1 Mo and 1 Si; I to 1 Si", 0.0], ["Si to 1 Si; I to 1 Mo and 1 Si", 0.14], ["Si to 1 Si; I to 1 Mo and 1 Si", 0.33], ["Si to 1 Si", 0.36], ["Si to 1 Si", 0.38]], "structure_Å": "F1 0.00 0.00 2.04; Si2 -1.45 0.10 1.29; I3 -1.75 -2.75 2.02; I4 -2.76 1.09 3.17; Mo(s) -1.58 0.55 -1.13; Si(s) -3.88 -0.82 -0.01; Si(s) -2.28 -3.51 -0.51"}, "run_times": ["a search for a fragment's poses with the learned potential PET-MAD (64 atoms): 275 s on 16 vCPUs (AMD EPYC).", "relaxations with a learned potential, and not DFT (64 atoms): 24 s on one shared H100.", "rev-vdW-DF2 relaxation of a slab, 6 runs (60 to 64 atoms): 35 to 215 s each on 16 vCPUs (AMD EPYC, Intel Xeon).", "rev-vdW-DF2 single point on a slab, with a search for lower electronic states, 3 runs (60 to 64 atoms): 17 to 202 s each on 16 vCPUs (AMD EPYC).", "r²SCAN+rVV10 single point on a slab, with a search for lower electronic states, 2 runs (60 to 64 atoms): 61 to 67 s each on 16 vCPUs (AMD EPYC).", "optB88-vdW single point on a slab, with a search for lower electronic states, 2 runs (60 to 64 atoms): 34 to 101 s each on 16 vCPUs (AMD EPYC, Intel Xeon).", "RPBE single point on a slab, with a search for lower electronic states, 2 runs (60 to 64 atoms): 34 to 37 s each on 16 vCPUs (Intel Xeon).", "rev-vdW-DF2 force constants of an adsorbate by finite differences in the DFT code (64 atoms): 334 s on 16 vCPUs (AMD EPYC)."]}